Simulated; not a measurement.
{"property": "hyperfine couplings of a paramagnetic defect, as ESR and ENDOR would see them", "host": "polar orthorhombic HfO₂", "formula": "HfO2", "defect": "C on a site of O", "symbol": "C_O", "charge": 3, "spin_S": "1/2", "lies_on": "site 2 of O's 2 kinds (4 Hf at a mean 2.18 Å in the crystal)", "method": "Every coupling is calculated by DFT, and not measured, in the plane-wave PAW program VASP 6.6.1 (a patched build), with the tensors as in Szász, Hornos, Marsman and Gali (Phys. Rev. B 88, 075202). Each is under its method's name: the screened hybrid HSE06; DD-PBE0, an unscreened hybrid with a share of 1/ε∞ = 0.212 of exact exchange (with ε∞ from r²SCAN in our DFT code); the meta-GGA r²SCAN; or the GGA PBEsol. With less exact exchange a trapped carrier tends to spread further. The cell has 144 sites, on r²SCAN's lattice from our DFT code, with the Γ point alone, a cutoff of 400 eV and the PAW files C, Hf_sv and O. The starting structure and the spin came from an earlier search over sites, shapes and spins, in r²SCAN and HSE06 in our DFT code. HSE06 relaxed it at that spin, aiming at forces under 0.05 eV/Å. Each method was then made self-consistent at that one structure and spin, from HSE06's orbitals. The contact term includes VASP's perturbative term for the core's polarisation at C and O, which VASP finds with a GGA's potential in every method. It leaves out the frozen core's polarisation at Hf. No quadrupole coupling is given for Hf, as the field gradient there depends too much on the PAW file or on spin–orbit coupling. The calculation is scalar-relativistic, with no spin–orbit coupling, and so has no g shift and no orbital term. It has no vibrations either. Nuclear spins, moments and abundances are from EasySpin's table, after Stone (IAEA INDC(NDS)-0658 and 0650).", "lab_check": "For nuclei other than transition-metal guests' own, the method passed its check against 73 measured couplings of 45 centres: HSE06's median error in a coupling's size was 7%, with 65 within 30%. DD-PBE0's was 7%, r²SCAN's 10% and PBEsol's 19%. HSE06's median error in 16 measured quadrupole couplings' sizes was 8%, and 58 of 71 centres had the point group of their source's model. Signs weren't checked, and many of the measured values were read from abstracts or from others' tables. Another 8 measured centres have no finished calculation.", "known_error": "In tests in HSE06 on a few centres, the largest coupling of the atom with the most spin changed by up to 7% in a cell twice as large (5 centres, in SiC, AlN, Si₃N₄ and HfO₂), by up to 3% with a higher cutoff and finer grids (9 centres), and by under 1% when relaxed further (10). In the first two of those tests, weaker couplings changed by up to 11% and 6%. All of those were at the Γ point. For five more centres in smaller cells of InGaZnO₄, In₂O₃ and ZnO, three of them at a mean-value point, the higher cutoff and finer grids changed none by over 4%. In narrower gaps the spin reaches further, and the errors are larger: for Se⁺ in Si, in PBEsol, 512 sites on a mesh changed the nearest Si's coupling by about 20%, and a weaker one by over a factor of two. Each PAW file was tested on a few small radicals or free ions, against all-electron X2C in PySCF in the same functional, with the coupling's operator by our own code. Each isotope below has VASP's error in a for the worst test with s-like spin, and for the worst with pure p or d spin, whose a comes from polarisation alone, where there was such a test. Those errors are percentages of the all-electron HSE06 value, and a positive one lies on the side away from zero. With p or d spin, much of r²SCAN's and PBEsol's difference from HSE06 in a is this error in the core's treatment, so b and the atoms' spins compare the functionals more fairly. The field gradients weren't tested in that way. Quadrupole couplings of B, Zn, Ga, Ge and In may be somewhat off. Searching 61 defects again, with three times the random moves, found a lower state at 7 of their 183 stable charges (4%).", "definitions": "Couplings are for H = S·A·I, with the state's whole spin S, and include the sign of the isotope's magnetic moment. The isotropic part a is the contact term. The axial part b is half of the dipolar principal value of largest size, so an axial tensor has a + 2b along its axis and a − b across it. At g = 2, 28.0 MHz splits a line by 1 mT. Vzz is the electric field gradient's principal value of largest size, and η is |Vxx − Vyy|/|Vzz|. In the methods other than HSE06, b and Vzz are from the principal values whose axes lie nearest to HSE06's. An atom's spin is the net spin, in electrons, of all the space that is nearer to it than to any other atom, so a vacancy's is shared among its neighbours. The parts by angular momentum are those within its PAW sphere, which misses much of a diffuse orbital and can take in some of a neighbour's. Places are in Å from the defect's middle. They and the axes are in the Cartesian frame of the primitive cell below. A small v is a vacancy.", "notes": ["In the search for starts this host's cell held electrons even around isovalent Zr, so a weakly held electron may be partly the host's own."], "structure_in_HSE06": {"in_words": "One C lies between the sites, with 2 O at 1.39 Å and 3 Hf at 2.25 to 2.74 Å. A 4-fold site of O is empty, 1.54 Å from the C.", "atoms_as_element_x_y_z_spin": ["C -0.15 0.73 0.18 0.58", "O 0.73 1.80 0.30 0.09", "O -1.44 1.22 0.42 0.09", "Hf -1.32 0.24 -1.68 0.07", "O 0.77 -2.92 0.35 0.00", "Hf 1.86 0.21 1.26 0.06", "Hf 1.46 -2.21 -1.49 0.00", "Hf -0.98 -2.25 1.25 0.00", "O 0.33 -0.76 -2.58 0.00", "O -2.33 -1.06 -0.22 0.00", "O 0.36 -0.83 2.33 0.04", "O 2.65 -1.06 -0.17 0.00", "O -0.36 1.95 -2.20 0.01", "Hf -0.93 3.15 1.21 0.01", "O -0.30 1.94 2.86 0.00"]}, "spin_on_all_atoms_by_element": {"HSE06": {"C": 0.58, "Hf": 0.15, "O": 0.27}, "DD-PBE0": {"C": 0.57, "Hf": 0.16, "O": 0.27}, "r²SCAN": {"C": 0.57, "Hf": 0.16, "O": 0.27}, "PBEsol": {"C": 0.52, "Hf": 0.17, "O": 0.3}}, "isotopes": {"¹³C": {"I": "1/2", "γ/2π_MHz/T": 10.708, "natural_abundance_percent": 1.07, "tests_on_radicals": {"with s-like spin": {"all_electron_a_in_HSE06_MHz": 288, "VASP's_error_percent": {"HSE06": 1, "r²SCAN": 9, "PBEsol": 5}}, "with pure p spin": {"all_electron_a_in_HSE06_MHz": 83.2, "VASP's_error_percent": {"HSE06": 5, "r²SCAN": 40, "PBEsol": 19}}, "VASP's_error_in_b_in_HSE06_percent": 3}}, "¹⁷⁷Hf": {"I": "7/2", "γ/2π_MHz/T": 1.728, "Q_barn": 3.37, "natural_abundance_percent": 18.6, "tests_on_radicals": {"with pure d spin": "none", "with s-like spin": {"all_electron_a_in_HSE06_MHz": 511, "VASP's_error_percent": {"HSE06": 10, "r²SCAN": 10, "PBEsol": 12}}, "VASP's_error_in_b_in_HSE06_percent": -7}}, "¹⁷O": {"I": "5/2", "γ/2π_MHz/T": -5.774, "Q_barn": -0.0256, "natural_abundance_percent": 0.038, "tests_on_radicals": {"with s-like spin": {"all_electron_a_in_HSE06_MHz": -275, "VASP's_error_percent": {"HSE06": 3, "r²SCAN": 15, "PBEsol": 6}}, "with pure p spin": {"all_electron_a_in_HSE06_MHz": -58.8, "VASP's_error_percent": {"HSE06": 5, "r²SCAN": 69, "PBEsol": 19}}, "VASP's_error_in_b_in_HSE06_percent": 2}}}, "about_the_shells": "No symmetry was imposed on the runs. The approximate point group has those of the crystal's operations that keep the nearby atoms within 0.07 Å (0.2 Å in a flexible network, if its bonds match), and the main spins and their couplings within 15%, in HSE06 or on a mesh if one was run. Spins and tensors are averaged over it, since the supercell and its k-point often have less symmetry than the defect. Where they split like nuclei by more than that, the group found is too low. A shell is the nuclei of one element that lie about as far from the defect's middle and whose principal values match within about 5% of the largest, by symmetry or by chance. Its values are their mean, and its place, neighbours and axis are those of one of them. Only the defect's own atoms, those with the most spin and the most strongly coupled are given, and none that lies nearly as close to the defect's image in the next cell. The values are for one frozen structure, whose spin can be gathered on fewer atoms than ESR finds. A real centre that hops or tunnels between like distortions shows their average, and one on another of the host's sites may differ.", "approximate_point_group": "C1", "shells": [{"nucleus": "¹³C", "count": 1, "role": "the defect's own and the one with the most spin in HSE06", "place_Å": "-0.15 0.73 0.18", "neighbours": "2 O at 1.39 Å and 3 Hf at 2.25 to 2.74 Å", "spin_on_each_atom": {"HSE06": 0.578, "DD-PBE0": 0.573, "r²SCAN": 0.575, "PBEsol": 0.523}, "spin_in_its_sphere_in_HSE06": {"s": 0.022, "p": 0.325}, "isotropic_a_MHz": {"HSE06": 81.1, "DD-PBE0": 77.3, "r²SCAN": 135, "PBEsol": 57.3}, "core's_part_of_a_in_HSE06_MHz": -73.1, "axial_b_MHz": {"HSE06": 65.1, "DD-PBE0": 64.5, "r²SCAN": 67.8, "PBEsol": 57.5}, "principal_values_in_HSE06_MHz": [211, 17.8, 14.3], "axis_of_b_in_HSE06": "0.18 -0.25 0.95"}, {"nucleus": "¹⁷⁷Hf", "count": 1, "place_Å": "-1.32 0.24 -1.68", "from_the_nearest_atom_with_the_most_spin_Å": 2.25, "neighbours": "6 O at 2.02 to 2.32 Å and 1 C at 2.25 Å", "spin_on_each_atom": {"HSE06": 0.074, "DD-PBE0": 0.074, "r²SCAN": 0.072, "PBEsol": 0.075}, "spin_in_its_sphere_in_HSE06": {"s": 0.002, "p": 0.006, "d": 0.064}, "isotropic_a_MHz": {"HSE06": 53.1, "DD-PBE0": 52.6, "r²SCAN": 49.2, "PBEsol": 46.1}, "axial_b_MHz": {"HSE06": 11.0, "DD-PBE0": 11.0, "r²SCAN": 10.5, "PBEsol": 10.6}, "principal_values_in_HSE06_MHz": [75.1, 43.2, 41.0], "axis_of_b_in_HSE06": "0.83 0.07 0.56"}, {"nucleus": "¹⁷O", "count": 1, "place_Å": "-1.44 1.22 0.42", "from_the_nearest_atom_with_the_most_spin_Å": 1.39, "neighbours": "1 C at 1.39 Å and 3 Hf at 2.15 to 2.44 Å", "spin_on_each_atom": {"HSE06": 0.093, "DD-PBE0": 0.093, "r²SCAN": 0.089, "PBEsol": 0.095}, "spin_in_its_sphere_in_HSE06": {"s": 0.002, "p": 0.062}, "isotropic_a_MHz": {"HSE06": -10.6, "DD-PBE0": -9.74, "r²SCAN": -19.3, "PBEsol": -4.04}, "core's_part_of_a_in_HSE06_MHz": 11.6, "axial_b_MHz": {"HSE06": -16.0, "DD-PBE0": -16.0, "r²SCAN": -14.9, "PBEsol": -15.2}, "principal_values_in_HSE06_MHz": [-42.7, 6.18, 4.77], "axis_of_b_in_HSE06": "-0.07 -0.15 0.99", "quadrupole_coupling_eQVzz/h_MHz": {"HSE06": -6.75, "DD-PBE0": -6.72, "r²SCAN": -6.76, "PBEsol": -6.2}, "η_in_HSE06": 0.43}, {"nucleus": "¹⁷O", "count": 1, "place_Å": "0.73 1.80 0.30", "from_the_nearest_atom_with_the_most_spin_Å": 1.39, "neighbours": "1 C at 1.39 Å and 3 Hf at 2.18 to 2.32 Å", "spin_on_each_atom": {"HSE06": 0.086, "DD-PBE0": 0.087, "r²SCAN": 0.085, "PBEsol": 0.09}, "spin_in_its_sphere_in_HSE06": {"s": 0.002, "p": 0.055}, "isotropic_a_MHz": {"HSE06": -11.8, "DD-PBE0": -11.1, "r²SCAN": -20.5, "PBEsol": -6.25}, "core's_part_of_a_in_HSE06_MHz": 10.3, "axial_b_MHz": {"HSE06": -14.6, "DD-PBE0": -14.6, "r²SCAN": -13.9, "PBEsol": -14.1}, "principal_values_in_HSE06_MHz": [-41.0, 3.89, 1.68], "axis_of_b_in_HSE06": "-0.02 -0.41 0.91", "quadrupole_coupling_eQVzz/h_MHz": {"HSE06": -6.73, "DD-PBE0": -6.7, "r²SCAN": -6.73, "PBEsol": -6.22}, "η_in_HSE06": 0.31}, {"nucleus": "¹⁷⁷Hf", "count": 1, "place_Å": "1.39 2.98 -1.53", "from_the_nearest_atom_with_the_most_spin_Å": 3.21, "neighbours": "7 O at 2.02 to 2.28 Å", "spin_on_each_atom": {"HSE06": 0.011, "DD-PBE0": 0.011, "r²SCAN": 0.012, "PBEsol": 0.014}, "spin_in_its_sphere_in_HSE06": {"s": 0.001, "p": 0.001, "d": 0.009}, "isotropic_a_MHz": {"HSE06": 30.0, "DD-PBE0": 30.5, "r²SCAN": 30.8, "PBEsol": 33.9}, "axial_b_MHz": {"HSE06": 1.89, "DD-PBE0": 1.93, "r²SCAN": 1.79, "PBEsol": 2.12}, "principal_values_in_HSE06_MHz": [33.8, 28.4, 27.9], "axis_of_b_in_HSE06": "0.36 0.70 -0.62"}, {"nucleus": "¹⁷O", "count": 1, "place_Å": "0.36 -0.83 2.33", "from_the_nearest_atom_with_the_most_spin_Å": 2.71, "neighbours": "4 Hf at 2.11 to 2.33 Å", "spin_on_each_atom": {"HSE06": 0.038, "DD-PBE0": 0.039, "r²SCAN": 0.04, "PBEsol": 0.043}, "spin_in_its_sphere_in_HSE06": {"s": 0.002, "p": 0.026}, "isotropic_a_MHz": {"HSE06": -19.7, "DD-PBE0": -19.4, "r²SCAN": -22.2, "PBEsol": -17.3}, "core's_part_of_a_in_HSE06_MHz": 4.19, "axial_b_MHz": {"HSE06": -5.65, "DD-PBE0": -5.7, "r²SCAN": -6.01, "PBEsol": -6.03}, "principal_values_in_HSE06_MHz": [-31.0, -14.2, -14.0], "axis_of_b_in_HSE06": "0.37 -0.55 0.75", "quadrupole_coupling_eQVzz/h_MHz": {"HSE06": -0.78, "DD-PBE0": -0.79, "r²SCAN": -0.81, "PBEsol": -0.79}, "η_in_HSE06": 0.84}, {"nucleus": "¹⁷⁷Hf", "count": 1, "place_Å": "1.86 0.21 1.26", "from_the_nearest_atom_with_the_most_spin_Å": 2.35, "neighbours": "6 O at 2.05 to 2.18 Å and 1 C at 2.35 Å", "spin_on_each_atom": {"HSE06": 0.056, "DD-PBE0": 0.056, "r²SCAN": 0.055, "PBEsol": 0.062}, "spin_in_its_sphere_in_HSE06": {"p": 0.002, "d": 0.05}, "isotropic_a_MHz": {"HSE06": 5.07, "DD-PBE0": 5.42, "r²SCAN": 1.29}, "axial_b_MHz": {"HSE06": 4.28, "DD-PBE0": 4.3, "r²SCAN": 3.82, "PBEsol": 4.1}, "principal_values_in_HSE06_MHz": [13.6, 2.32, -0.74], "axis_of_b_in_HSE06": "0.88 0.28 0.38"}, {"nucleus": "¹⁷⁷Hf", "count": 1, "place_Å": "1.40 -2.12 3.66", "from_the_nearest_atom_with_the_most_spin_Å": 4.77, "neighbours": "7 O at 2.03 to 2.28 Å", "spin_on_each_atom": {"HSE06": 0.004, "DD-PBE0": 0.004, "r²SCAN": 0.005, "PBEsol": 0.006}, "spin_in_its_sphere_in_HSE06": {"d": 0.004}, "isotropic_a_MHz": {"HSE06": 11.9, "DD-PBE0": 12.3, "r²SCAN": 12.7, "PBEsol": 14.9}, "axial_b_MHz": {"HSE06": 0.65, "DD-PBE0": 0.67, "r²SCAN": 0.66, "PBEsol": 0.8}, "principal_values_in_HSE06_MHz": [13.2, 11.4, 11.1], "axis_of_b_in_HSE06": "0.31 -0.61 0.73"}], "agreement_between_methods": {"about": "Each is against HSE06. The overlap is 1 − Σ|s − s′|/Σ(|s| + |s′|) over all atoms, and is 1 where their spins are the same. The counts and the mean are over the shells above that have a principal value of 5 MHz or more in HSE06, and the mean is of the changes' sizes, in the principal value whose axis lies nearest to that of HSE06's largest. DD-PBE0 has nearly HSE06's share of exact exchange in this host, so their agreement is little test.", "DD-PBE0": {"overlap_of_the_atoms'_spins": 0.99, "shells_with_the_same_sign_of_a": "8 of 8", "same_strongest_shell": true, "mean_change_in_the_largest_principal_value_percent": 2}, "r²SCAN": {"overlap_of_the_atoms'_spins": 0.99, "shells_with_the_same_sign_of_a": "8 of 8", "same_strongest_shell": true, "mean_change_in_the_largest_principal_value_percent": 15}, "PBEsol": {"overlap_of_the_atoms'_spins": 0.95, "shells_with_the_same_sign_of_a": "8 of 8", "same_strongest_shell": true, "mean_change_in_the_largest_principal_value_percent": 14}}, "host_crystal": {"space_group": "Pca2_1", "primitive_cell_Å": ["0.0000 5.0301 0.0000", "0.0000 0.0000 5.0588", "5.2461 0.0000 0.0000"], "supercell_matrix": [[-2, 1, -1], [1, -2, -1], [-1, -2, 1]], "nearest_image_Å": 12.4}, "run_times": ["a rough start in PBEsol or PBEsol+U, an HSE06 relaxation, and the couplings in HSE06 and then in the three other methods, in VASP (144 atoms): 6,822 s on 16 vCPUs (AMD EPYC)."]}